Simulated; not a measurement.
{"formula": "Y4PtAsS2", "space_group": "P2/m", "property": "plasma frequency and Fermi velocity", "method": {"name": "r²SCAN", "program": "The DFT code and BoltzTraP2 26.3.1", "known_error": "In our tests on 28 metals, its plasma frequencies missed the measured ones by 13% in the median and were mostly too high, most of all in the magnets Fe and FeSn, at 1.7 and 2.6 times the measured."}, "notes": ["BoltzTraP2 interpolated the bands from 2232 irreducible k-points. The sums over the Fermi surface are at 300 K, without spin–orbit coupling. The plasma frequency is Drude's, unscreened. All electrons are taken to have one mean free path λ, which isn't calculated. Correlations that make electrons heavier are left out."], "structure": {"cell": {"a": 6.935, "b": 3.984, "c": 7.059, "beta": 109.17}, "sites": [["Y", "2m", 0.2473, 0, 0.7484], ["Y", "2n", 0.2433, 0.5, 0.2479], ["Pt", "1a", 0, 0, 0], ["As", "1e", 0.5, 0.5, 0], ["S", "1f", 0, 0.5, 0.5], ["S", "1g", 0.5, 0, 0.5]], "relaxed_in": "r²SCAN", "starting_structure": "a calculated one from the Alexandria database"}, "values": {"plasma_frequency_eV": 2.61, "rms_fermi_velocity_1e5_m_per_s": 3.48, "resistivity_times_mean_free_path_1e-16_ohm_m2": 26.7, "lowest_plasma_frequency_eV": 2.17, "highest_plasma_frequency_eV": 2.91, "resistivity_times_mean_free_path_along_best_axis_1e-16_ohm_m2": 21.6, "resistivity_times_mean_free_path_along_worst_axis_1e-16_ohm_m2": 37.7}, "ground_state": {"method": "r²SCAN", "program": "dft", "energy_above_hull_meV_per_atom": 71, "magnetic_order": "none"}, "notes_on_the_results": {"notes": ["The plasma frequency is 2.91 eV along b, 2.69 at 17° from the normal to the bc plane and 2.17 at 17° from c, with a root mean square of 2.61. On their own k-mesh, these sums have 0.49 states per eV and atom at the Fermi level.", "The resistivity times λ is 21.6 × 10⁻¹⁶ Ω m² along b, 25.2 at 14° from the normal to the bc plane and 37.7 at 14° from c, with a harmonic mean of 26.7."]}, "run_times": {"this_property": ["r²SCAN single point with band energies, 7 runs (8 atoms, 240 k-points): from 8 s (bands at 300 k-points) to 81 s (bands at 2,232 k-points) on 16 vCPUs, summing to 2.7 min.", "BoltzTraP2, band interpolation and Boltzmann transport, 4 runs (8 atoms, 3 bands): from 2 s (113 irreducible k-points) to 29 s (2,232 irreducible k-points) on 4 vCPUs (AMD EPYC), summing to 40 s.", "Together these used 46 vCPU-minutes."]}}